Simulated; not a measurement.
{"formula": "CsBr2Cl6", "space_group": "C2/c", "property": "orbital make-up of the electronic states", "method": {"name": "r²SCAN+rVV10, with Löwdin's projections of the states", "program": "our DFT code", "known_error": "In our tests on 61 crystals, our DFT code and VASP agreed within 0.05 eV on a centre and 1 point on a share nine times in ten, but another choice of orbitals often changes a share by 10 to 60% of itself, and typically moves a centre by 0.1 eV, or by 0.3 for an early metal's d and 0.7 for a metal's p."}, "notes": ["Our DFT code projects the states on free atoms' orbitals, made orthogonal by Löwdin's method, and our own script averages over energy, so counts and shares are approximate.", "A shell's centre is the mean energy of the middle 80% of its filled states, over all its element's atoms, and its marks are the means around their 10% and 90% points. Its count includes its share of the bonds, so a formally empty shell has one too.", "Energies are from the valence-band top, and states are counted down to −17 eV. A shell may have gaps between its marks, so its centre is a mean and needn't be a level. Weight in a distant band can pull a mark far out, and the centre too.", "The shares of the highest filled and the lowest empty state are means over any states that are degenerate with them. Those within 0.3 eV can differ, since a flatter band nearby can outweigh that state.", "The rest of the states lies in shells that aren't named, such as most elements' outer s, or in no orbital, as between the atoms. Most metals' empty p shells aren't projected on, so their neighbours' counts and shares take in part of that weight.", "The empty d shell of Cs isn't projected on, so the other atoms' shares take in part of that weight.", "These states are calculated without spin–orbit coupling, which would split Br 4p and Cs 5p.", "The remaining notes are on the crystal's structure and ground state.", "Where the moments lie on non-metals, the gap in r²SCAN+rVV10 can be far narrower than a hybrid functional's.", "r²SCAN+rVV10 can choose the wrong magnetic order, or give one to a crystal that really has none."], "caution": "The crystal's structure or ground state is in some doubt; see the notes after the results.", "values": {"filled_shells": {"Cs 5p": {"electrons_per_atom": 6.0, "centre_eV": -6.74, "lower_mark_eV": -6.8, "upper_mark_eV": -6.4}, "Br 4p": {"electrons_per_atom": 4.9, "centre_eV": -2.29, "lower_mark_eV": -5.5, "upper_mark_eV": -0.4}, "Cl 3p": {"electrons_per_atom": 5.1, "centre_eV": -2.27, "lower_mark_eV": -5.1, "upper_mark_eV": -0.6}}, "shares_within_0.3_eV_of_the_valence_band_top_percent": {"Cl 3p": 62, "Br 4p": 37, "the rest": 1}, "shares_within_0.3_eV_of_the_conduction_band_bottom_percent": {"Cl 3p": 84, "Br 4p": 14, "the rest": 2}, "shares_of_the_highest_filled_state_percent": {"Cl 3p": 55, "Br 4p": 44, "the rest": 1}, "shares_of_the_lowest_empty_state_percent": {"Cl 3p": 81, "Br 4p": 17, "the rest": 2}}, "structure": {"cell": {"a": 11.172, "b": 12.548, "c": 7.825, "beta": 92.89}, "sites": [["Cs", "4e", 0, 0.26, 0.25], ["Br", "8f", 0.3411, 0.319, 0.3365], ["Cl", "8f", 0.115, 0.028, 0.4752], ["Cl", "8f", 0.0692, 0.4643, 0.5684], ["Cl", "8f", 0.2088, 0.3322, 0.8229]], "relaxed_in": "r²SCAN+rVV10", "starting_structure": "a calculated one from the Alexandria database"}, "ground_state": {"method": "r²SCAN+rVV10", "program": "our DFT code", "energy_above_hull_meV_per_atom": 78, "magnetic_order": "antiferromagnetic"}, "notes_on_the_results": {"notes": ["The highest energy at which Cs 5p holds most of the states is −6.66 eV, and the next band begins 0.95 eV above that.", "The remaining notes are on the crystal's structure and ground state.", "The crystal's relaxation moved far from the starting structure."]}, "run_times": {"this_property": ["Our DFT code, r²SCAN+rVV10 single point with density of states (36 atoms, 36 k-points, 175-point k-mesh for the density of states, spin-polarised): 1.9 min on 16 vCPUs (AMD EPYC)."]}}